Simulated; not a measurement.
{"defect": "a dangling bond on Si, backed by three Si", "passivant": "P in place of the Si", "place": "1.4 Å into the Si from interface 1, Si(001) under nitrided SiO₂", "stack": "nitrided SiO₂ on Si(001)", "series": ["one dangling bond's passivants (at H133, a dangling bond on Si, backed by three Si) in a stack of nitrided SiO₂ on Si(001), by the passivant", "P in place of the Si on the dangling bonds in a stack of nitrided SiO₂ on Si(001)"], "model": "The clean cell has 262 atoms and is 12.2 × 12.2 Å in the plane. It repeats 18 Å of Si and 12 Å of amorphous SiO₂, with no vacuum. In the plane the Si has r²SCAN's lattice constant (a = 5.444 Å). The film is one small, fully bonded network of about 2.3 g/cm³, which stands in for the glass. It has six N atoms near interface 1 and three near interface 2, but its band edges and permittivity are taken as the pure oxide's. The channel's atoms with one, two and three bonds to O or N number 4, 4 and 2 at interface 1, and 4, 6 and 1 at interface 2. The cell is one of 48 networks that were annealed by switching bonds under a model of springs, with five H atoms on chosen sorts of site. The learned potential PET-MAD relaxed the lowest, and r²SCAN chose among eight for a low energy, a clean gap, a small field in the channel and a usual density. The cell was aged until 47 anneals and pushes with PET-MAD proposed nothing that r²SCAN put 0.01 eV lower. r²SCAN then relaxed its atoms and its period. A real interface has many local structures, and this is only one.", "method": "Plane-wave PAW DFT in our DFT code, with waves that fade out about a cutoff of 510 eV and end at 561, the one k-point (¼, ¼, ¼) and 0.01 eV of Gaussian smearing. The meta-GGA r²SCAN and the screened hybrid HSE06 each relaxed all the atoms, at a fixed lattice. The learned potential PET-MAD, which knows no charge, relaxed 11 starts of the bare defect and 15 with the passivant, and proposed their forms. Rough neutral single points, and then the relaxed states' orbitals, suggested which charges could be stable with the Fermi level between about -1.6 and 2.7 eV on HSE06's scale below. No charge past ±4 was tried, nor past ±2 in a cell that differs from the clean one only by an O atom or an added H. r²SCAN relaxed the likeliest forms, and any that were built by rule, with the charge +1, 0 or −1 when bare and +2, +1, 0, −1 or −2 with the passivant. HSE06 relaxed the lowest of them, and further starts. Each charge's lowest state was then solved again with a free spin and a search for lower electronic states. A charge counts only if it stays at the defect, and its periodic images are removed by this study's own solution of Komsa and Pasquarello's model for layered dielectrics. The single points are only of the charges that HSE06 holds. So small a cell can't show a shallow level. A layer's band edges are calculated apart, in the same functional on a k-mesh, and lined up by the potential at its inner atoms. They are the bulk material's, and lack a thin layer's confinement, though a monolayer's are those of the lone sheet. A crystal's have r²SCAN's shift from spin–orbit coupling, which nothing else has, and a glass's lie in the tails of its bands. No energy has vibrations or temperature.", "known_errors": "Against 10 measured activation energies of H₂'s reaction with dangling bonds and of the H's loss, with zero-point terms, HSE06 was 0.35 eV off on average (16% of their size). That missed our marks, but beat predicting no change between like cases. The others' mean misses were: HISS 0.36 eV (17%), r²SCAN 0.39 eV (18%). At the Si and Ge of a channel, its barriers counted from H₂ in the gas were on average 0.33 eV too low (21%), and its energies to free an H atom 0.48 eV too high (18%). Some of the measured barriers count from H₂ dissolved in the oxide, which could move that first error by 0.1 eV (6%) either way. Those are all in Si, SiGe, SiC or SiO₂, and no other material's, passivant's or step's energy was checked. r²SCAN's anharmonic X–H stretches were on average 2.6% from 12 measured ones, some of them on free surfaces. That failed our check, as it did no better between like cases than predicting no change. Against 10 measured levels of dangling bonds at Si and SiC under SiO₂, HSE06 was 0.58 eV off on average (28% of the gap). That failed our check, as it did no better between like cases than predicting no change. On Si its +1/0 levels were on average 0.31 eV too low (28%), and its 0/−1 levels 0.13 eV too high (12%). On SiC those of a C adatom over a second-layer C, which may not be the measured centre, were 2.01 eV too high (62%). Against 46 measured levels of main-group defects in bulk crystals, placed in the middle of such stacks' channels, HSE06 gave a value for 43, and was 0.13 eV off on average (7% of the gap). That missed our marks, but beat predicting no change between like cases. Against 24 measured levels of transition metals placed likewise, HSE06 was 0.18 eV off on average (13% of the gap). That passed our check. Against 9 measured levels in insulators, which are less surely assigned, HSE06 gave a value for 7, and was 0.54 eV off on average (8% of the insulator's calculated gap), mostly too low. That missed our marks, but beat predicting no change between like cases. Against 36 measured valence offsets at insulators, HSE06 was 0.73 eV off on average (36% of their size), mostly too low. That missed our marks, but beat predicting no change between like cases. HSE06's isotropic hyperfine couplings were a median of 22% from 9 measured ones. That missed our marks, but beat predicting no change between like cases. A 4×4 k-mesh moved r²SCAN's formation energies of seven defects by up to 0.03 eV (about 1%) in a stack on Si that is 12 Å wide, and a Si vacancy's by 0.18 eV (about 5%) in one of 11 Å. The search for forms had one round unless the method says two, and it can miss a lower one, above all in a glass. After one round, a harder search put some charge over 0.1 eV lower in r²SCAN in 18 of 70 random defects, by 0.55 eV on average (19% of those formation energies) and up to 1.3. After two, a third round did so in 8 of 50 others, by 0.47 eV on average (23% of those formation energies) and up to 1.0. A state with fewer than two unpaired electrons had our DFT code's light search for lower electronic states, and its standard one lowered none of 180 such states. In 139 defects, VASP's r²SCAN levels on the same structures differed by 0.02 eV on average (0.8% of the first layer's HSE06 gap). In 73 cases drawn at random, a wider search from another seed found a passivated form over 0.1 eV lower in r²SCAN for 21, by up to 3.44 eV (74% of its binding energy). In 69 cases, VASP's r²SCAN binding energy on the same structures differed by 0.03 eV on average (0.5%).", "notes": ["Bare: At a level outside the gap of Si, one of the two charges would in time give its carrier to those bands. It stays at the defect here, since this thin cell's gap is wider or its own atoms hold it.", "With the passivant: Other charges were tried only in r²SCAN, which gave none that HSE06 took up. This cell can't show a shallow level."], "conventions": "Edges, levels and orbitals count from each functional's own valence edge of Si, where that layer comes nearest to the bare defect. A built-in field makes that edge vary with depth, which moves any energy that changes the charge. A binding energy is what it takes to remove the passivant, and a reaction energy is negative where passivation gives energy off. A solid element has its r²SCAN structure, a dense k-mesh, and no spin unless it's Cr, Mn, Fe, Co or Ni. An energy at an edge or at mid-gap has the Fermi level there in Si, and each defect in its lowest held charge. Atoms keep their numbers in the clean stack, added ones follow those, and z runs across the layers. Each near atom is at its periodic image nearest the defect, so a bond may cross the cell's edge. An IAO charge is an atom's charge in our DFT code's intrinsic atomic orbitals.", "band_edges_eV": {"HSE06": {"Si": {"valence": 0.0, "conduction": 1.13}, "amorphous SiO₂": {"valence": -3.81, "conduction": 3.66}}, "HISS": {"Si": {"valence": 0.0, "conduction": 1.41}, "amorphous SiO₂": {"valence": -4.31, "conduction": 4.23}}, "TASK": {"Si": {"valence": 0.0, "conduction": 1.0}, "amorphous SiO₂": {"valence": -3.62, "conduction": 4.88}}, "r²SCAN": {"Si": {"valence": 0.0, "conduction": 0.76}, "amorphous SiO₂": {"valence": -3.22, "conduction": 3.14}}, "G₀W₀ from HSE06, in the bulk crystal, on HSE06's scale, with no like correction to the defect's levels": {"known_error": "G₀W₀'s edges aren't shown to be better than the hybrids'. It has no vertex terms or vibrations, its gap of Si is 1.41 eV, or 26% over the 1.12 measured at room temperature, and a start from r²SCAN made seven crystals' gaps 6 to 15% narrower.", "Si": {"valence": -0.55, "conduction": 0.86}}}, "reaction_energy_at_mid-gap_eV": {"exchanging atoms with black P and Si": {"HSE06": -1.49, "HISS": -1.51, "r²SCAN": -1.44}}, "effect on the gap of Si": {"bare, it has a deep level in the gap; with the passivant, it is neutral across the gap": ["HSE06", "HISS", "r²SCAN"]}, "lowest_held_charges_as_the_Fermi_level_rises_through_that_gap": {"bare": {"HSE06": ["0", "−1"], "HISS": ["+1", "0", "−1"], "TASK": ["0", "−1"], "r²SCAN": ["0", "−1"]}, "passivated": {"HSE06": ["0"], "HISS": ["0"], "r²SCAN": ["0"]}}, "charge_transition_levels_eV": {"bare": {"+1/0": {"HSE06": -0.08, "HISS": 0.03, "TASK": -0.47, "r²SCAN": -0.33}, "0/−1": {"HSE06": 0.82, "HISS": 1.16, "TASK": 0.53, "r²SCAN": 0.56}}, "passivated": "No deep level was found."}, "agreement_of_the_functionals": {"all_give_the_reaction_with_the_elements_one_sign": true, "all_give_one_effect_on_the_gap": true}, "bare_at_mid-gap_in_HSE06": [{"charge": "0", "net_spin_moment_mu_B": 1, "atoms": [{"atom": "Si124", "bonds_angstrom": {"Si118": 2.326, "Si113": 2.342, "Si127": 2.378}, "bond_angles_degrees": [102.5, 109.3, 110.7], "iao_charge": -0.03, "iao_charge_in_the_clean_stack": 0.07}], "largest_move_of_a_host_atom_angstrom": {"within 5 Å": 0.06, "beyond": 0.01}, "hirshfeld_spins": {"Si124": 0.58}, "hyperfine_couplings_MHz": [{"atom": "Si124", "isotope": "Si-29", "isotropic": -311.6, "principal_values": [-449.4, -243.3, -242.0]}, {"atom": "Si108", "isotope": "Si-29", "isotropic": -39.0, "principal_values": [-47.6, -35.1, -34.2]}, {"atom": "Si103", "isotope": "Si-29", "isotropic": -30.9, "principal_values": [-37.3, -28.4, -27.0]}, {"atom": "Si127", "isotope": "Si-29", "isotropic": -10.2, "principal_values": [-18.8, -6.7, -5.0]}], "localised_orbitals": [{"eV": -0.37, "spin": "up", "filling": 1.0, "share_on_the_near_atoms": 0.47, "largest_shares": {"Si124": 0.22, "Si103": 0.04, "Si113": 0.04, "Si118": 0.04}}, {"eV": 1.16, "spin": "down", "filling": 0.0, "share_on_the_near_atoms": 0.72, "largest_shares": {"Si124": 0.4}}], "included_correction_for_periodic_images_eV": 0.0}], "passivated_in_HSE06": [{"charge": "0", "net_spin_moment_mu_B": 0, "atoms": [{"atom": "P263", "bonds_angstrom": {"Si118": 2.288, "Si113": 2.311, "Si127": 2.332}, "bond_angles_degrees": [97.3, 103.9, 104.7], "iao_charge": -0.26}], "new_bonds_angstrom": {"Si113–P263": 2.31, "Si118–P263": 2.29, "Si127–P263": 2.33}, "largest_move_of_a_host_atom_angstrom": {"within 5 Å": 0.12, "beyond": 0.06}, "included_correction_for_periodic_images_eV": 0.0, "near_atoms_angstrom": {"P263": [0.0, 0.0, 0.0], "Si118": [1.58, 0.97, -1.35], "Si113": [-1.91, -0.1, -1.3], "Si127": [0.84, -2.17, -0.07], "N138": [1.41, -2.61, 1.59], "O228": [2.43, -0.17, 2.57], "Si103": [-1.5, -1.92, -2.69], "Si108": [2.21, -0.64, -2.9], "Si129": [3.56, 1.1, -0.05], "Si116": [-0.82, -3.57, -1.16], "Si123": [-3.85, -0.37, 0.03], "Si117": [2.78, -2.31, -1.42], "O212": [-3.44, -1.31, 1.31], "O218": [1.13, 2.03, 3.15], "Si157": [2.7, -1.77, 2.36], "Si106": [0.98, 2.92, -2.56], "O240": [3.24, 1.93, 1.37]}}], "charges_tried_and_not_held_with_the_passivant": {"r²SCAN": {"+2": "a hole lay in the stack's own filled states, wholly or in part", "+1": "a hole lay in the stack's own filled states, wholly or in part", "−1": "an electron lay in the stack's own empty states, wholly or in part", "−2": "an electron lay in the stack's own empty states, wholly or in part"}}, "run_times": ["r²SCAN relaxation in our DFT code, 10 runs (261 to 262 atoms): 54 to 230 s each on 16 vCPUs (AMD EPYC).", "search of the defect's forms with the learned potential PET-MAD, 2 runs (261 atoms): 178 to 248 s each on 16 vCPUs (AMD EPYC, Intel Xeon).", "r²SCAN single point with a search for lower states in our DFT code, 4 runs (261 to 262 atoms): 115 to 576 s each on 16 vCPUs (AMD EPYC).", "r²SCAN rough single points on the proposed forms in our DFT code, 3 runs (261 atoms): 35 to 164 s each on 16 vCPUs (AMD EPYC, Intel Xeon).", "HSE06 relaxation in our DFT code, 4 runs (261 to 262 atoms): 18 to 24 s each on one H200.", "HSE06 single point with a search for lower states in our DFT code, 4 runs (261 to 262 atoms): 33 to 38 s each on one H200.", "HISS single point with a search for lower states in our DFT code, 4 runs (261 to 262 atoms): 50 to 76 s each on one H200.", "TASK single point with a search for lower states in our DFT code, 4 runs (261 to 262 atoms): 108 to 199 s each on 16 vCPUs (AMD EPYC).", "r²SCAN relaxation in our DFT code, 8 runs (261 atoms): 12 to 35 s each on one H100.", "r²SCAN single point with a search for lower states in our DFT code (261 atoms): 13 s on one H100.", "HSE06 relaxation in our DFT code (261 atoms): 15 s on one H100.", "HSE06 single point with a search for lower states in our DFT code (261 atoms): 39 s on one H100.", "HISS single point with a search for lower states in our DFT code (261 atoms): 85 s on one H100."]}